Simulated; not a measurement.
{"formula": "Li2WO3(TeO3)", "space_group": "P2_1/c", "property": "relaxed structure and ground state", "method": {"name": "revPBE", "program": "dft", "in_general": "The crystal is relaxed with density functional theory in a plane-wave PAW code, using revPBE, a GGA functional, with spin. DFT starts from a learned potential's guess (PET-MAD or PET-OMat) where that lies near the starting structure, and from the starting structure too where the guess goes far. A few collinear magnetic orders are tried wherever a moment survives, and the relaxation keeps the starting symmetry unless such an order lowers it. All this is at 0 K, for perfectly ordered crystals, without zero-point energy, spin–orbit coupling, a Hubbard U or long-range dispersion forces."}, "values": {"volume_Å3_per_atom": 13.35, "density_g_per_cm3": 5.24, "formation_energy_eV_per_atom": -1.754, "band_gap_eV": 3.63, "least_direct_gap_eV": 3.63, "magnetic_order": "none"}, "structure": {"cell": {"a": 5.491, "b": 13.538, "c": 8.723, "beta": 124.58}, "sites": [["Li", "4e", 0.0437, 0.0603, 0.2451], ["Li", "4e", 0.2688, 0.137, 0.0228], ["W", "4e", 0.4747, 0.0956, 0.755], ["Te", "4e", 0.1752, 0.7115, 0.9247], ["O", "4e", 0.1691, 0.0606, 0.7696], ["O", "4e", 0.198, 0.694, 0.7076], ["O", "4e", 0.2259, 0.2504, 0.6964], ["O", "4e", 0.3092, 0.0146, 0.1674], ["O", "4e", 0.3082, 0.0935, 0.5116], ["O", "4e", 0.3233, 0.6542, 0.4622]], "relaxed_in": "revPBE", "starting_structure": "a measured one from the Crystallography Open Database", "before_relaxation": {"space_group": "P2_1/c", "cell": {"a": 5.395, "b": 12.944, "c": 8.527, "beta": 124.87}, "sites": [["Li", "4e", 0.043, 0.068, 0.2361], ["Li", "4e", 0.265, 0.146, 0.0212], ["W", "4e", 0.4721, 0.0929, 0.7549], ["Te", "4e", 0.1828, 0.7042, 0.9321], ["O", "4e", 0.1566, 0.0557, 0.7604], ["O", "4e", 0.1961, 0.6929, 0.7114], ["O", "4e", 0.2197, 0.2482, 0.6932], ["O", "4e", 0.3086, 0.0201, 0.1636], ["O", "4e", 0.3123, 0.0929, 0.5081], ["O", "4e", 0.331, 0.6574, 0.4691]]}}, "measured": ["Measured at 293 K: a = 5.395 Å, b = 12.944 Å, c = 8.527 Å and β = 124.87° (Nguyen and Halasyamani, Inorganic Chemistry, 2012; COD 4330276). The relaxed volume is 9.3% larger. In the measured cell, the relaxed fractional coordinates put every atom within 0.13 Å of its measured place."], "notes_on_the_results": {"notes": ["Relaxed Li₂WO₃(TeO₃): space group P2_1/c, 40 atoms in the primitive cell, 13.35 Å³ per atom, 5.24 g/cm³", "Neighbours: Li1 has 4 O (2 at 1.97, 1 at 2.02 and 1 at 2.19 Å) [LiO₄, with angles of 101 to 124°]. Li2 has 5 O at 2.02 to 2.31 Å. W has 6 O (3 at 1.77 to 1.82 and 3 at 2.11 to 2.39 Å) [WO₆ octahedron, uneven bonds, angles 76 to 103°]. Te has 3 O (1 at 1.90, 1 at 1.94 and 1 at 1.98 Å) [TeO₃ trigonal pyramid]. O1 and O4 have 1 W at 1.78 to 1.82 Å and 2 Li at 1.97 to 2.21 Å. O2 has 1 Te at 1.98 Å, 1 W at 2.11 Å and 1 Li at 2.31 Å. O3 has 1 Te at 1.90 Å, 1 Li at 2.25 Å and 1 W at 2.39 Å. O5 has 1 W at 1.77 Å and 1 Li at 1.97 Å. O6 has 1 Te at 1.94 Å, 2 Li at 2.18 and 2.19 Å and 1 W at 2.20 Å. The shortest Li–Li distance is 3.01 Å and Li–W 3.17 Å.", "Formation energy: −1.754 eV per atom, from bcc Li (space group Im-3m), bcc W (space group Im-3m), trigonal Te (space group P3_121) and O₂ molecules.", "Magnetism: no moments survive from a start with parallel spins.", "Band gap (revPBE): 3.63 eV, direct, at Γ. The conduction bands are as low at a point near k = (0.02, 0, −0.28), to within 0.01 eV. Here k is in the reciprocal axes of the conventional cell."]}, "run_times": {"this_calculation": ["The learned potential PET-MAD, first guess at the structure, which DFT may not use (40 atoms): 13 s on 4 vCPUs (Intel Xeon).", "revPBE single point (40 atoms, 20 k-points, spin-polarised): 56 s on 4 vCPUs (Intel Xeon).", "revPBE single point (40 atoms, 80 k-points): 14 s on 16 vCPUs (AMD EPYC).", "revPBE relaxation (40 atoms, 20 k-points, 11 steps): 15 s on 16 vCPUs (AMD EPYC).", "revPBE single point with band energies (40 atoms, 20 k-points, bands at 56 k-points): 26 s on 16 vCPUs (AMD EPYC).", "revPBE single point with band energies (40 atoms, 20 k-points, bands at 6 k-points): 24 s on 4 vCPUs (Intel Xeon).", "Together these used 21 vCPU-minutes."]}}